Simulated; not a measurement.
{"formula": "Tl2HfI5Br", "space_group": "I4mm", "property": "effective masses", "method": {"name": "r²SCAN+rVV10 without spin–orbit coupling or phonons, as the bare bands' conductivity masses, averaged over each edge's carriers at 300 K", "program": "The DFT code and BoltzTraP2 26.3.1", "known_error": "Without spin–orbit coupling, masses in compounds of Tl, Pb, Bi, Po or At can be far off, and in our tests on two lead chalcogenides were about four times the measured ones or more."}, "notes": ["A carrier's mass is the harmonic mean over directions.", "The distance to the next band is the least at one k-point, among the states within 0.1 eV of the edge.", "Spin–orbit coupling on its heavy atoms can change the masses markedly.", "Coordinates of k are in the reciprocal axes of the conventional cell.", "The remaining notes are on the crystal's structure and ground state.", "The gap of a halide in r²SCAN+rVV10 is typically 25 to 35% too narrow, by our tests.", "With spin–orbit coupling a gap in r²SCAN+rVV10 is usually too narrow, so it needn't be nearer the real one than the gap without."], "caution": "Some of these results are doubtful; see the notes after them.", "values": {"electron_mass_mₑ": 1.0, "electron_masses_by_direction_mₑ": {"in the ab plane": 0.71, "along c": 5.2}, "electron_density_of_states_mass_mₑ": 1.3, "effective_density_of_conduction_states_at_300_K_per_cm3": 3.9e+19, "conduction_bottom_at": "Γ", "distance_to_the_next_conduction_band_eV": 0.12, "hole_mass_mₑ": 0.88, "hole_masses_by_direction_mₑ": {"in the ab plane": 1.1, "along c": 0.62}, "hole_density_of_states_mass_mₑ": 3.0, "effective_density_of_valence_states_at_300_K_per_cm3": 1.3e+20, "valence_top_at": "zone-boundary point k = (0.5, 0.5, 0)", "distance_to_the_next_valence_band_eV": 0.0}, "structure": {"cell": {"a": 8.025, "c": 10.86}, "sites": [["Tl", "4b", 0, 0.5, 0], ["Hf", "2a", 0, 0, 0.2154], ["I", "2a", 0, 0, 0.9564], ["I", "8c", 0.2502, 0.2502, 0.2078], ["Br", "2a", 0, 0, 0.4513]], "relaxed_in": "r²SCAN+rVV10", "starting_structure": "a calculated one from the Alexandria database"}, "ground_state": {"method": "r²SCAN+rVV10", "program": "dft", "energy_above_hull_meV_per_atom": 44, "magnetic_order": "none"}, "notes_on_the_results": {"notes": ["With spin–orbit coupling the valence top is at Γ, so the holes' masses may differ from these.", "The remaining notes are on the crystal's structure and ground state.", "The crystal's relaxation moved far from the starting structure."]}, "run_times": {"this_property": ["r²SCAN+rVV10 single point with band energies, 2 runs (9 atoms, 3×3×3 k-mesh): 21 s (bands at 22 k-points) and 28 s (bands at 37 k-points) on 4 vCPUs (Intel Xeon).", "r²SCAN+rVV10 single point with band energies, 4 runs (9 atoms, 3×3×3 k-mesh): from 9 s (bands at 124 k-points) to 50 s (bands at 320 k-points) on 16 vCPUs, summing to 2.4 min.", "BoltzTraP2, band interpolation and Boltzmann transport (9 atoms, 6 bands, 402 irreducible k-points): 8 s on 4 vCPUs (AMD EPYC).", "Together these used 42 vCPU-minutes."]}}